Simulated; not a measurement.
{"formula": "Pb2ZrTiO6", "space_group": "R3m", "property": "point defect", "of": {"defect": "W on Ti's site"}, "method": {"name": "HSE06 supercell at one k-point, with the atoms relaxed from where r²SCAN left them after a search in PBEsol, and corrected for its size", "program": "VASP 6.6.1, with our DFT code for the band gap and the permittivities, and pydefect 0.10.1 for the correction", "known_error": "Twelve levels of V to Ni in five semiconductors, none an oxide or halide, lay 0.2 eV too near the valence band on average and up to 0.75; those tests had no relaxation in the hybrid and no 4d or 5d guest. This method failed a later check on impurities of many sorts, though it would have passed without the cases in Ge. It missed 11 of 52 measured levels, and we allowed at most a fifth. With each missed one put at a band edge, it was off by 17% of the gap on average, and a guess of mid-gap by 24%. That leaves out 54 more, which it hadn't settled or hadn't been run for. Of the 33 in hosts other than Ge it missed 2, and was off by 9%, against that guess's 24%."}, "notes": ["Charges from +2 to −4 were calculated, in a supercell of 60 atoms whose images lie 10.0 Å apart. There, at one mean-value k-point, away from Γ, VASP relaxed 43 defect structures with PBEsol, and then, with r²SCAN, the best at each charge that the defect held. A relaxation stops, often at its first step in the second functional, once it is predicted to gain under 4 meV more in the first or 8 meV in the second, and that gain is counted. One that runs out of steps may have up to 50 meV left. The size correction (after Kumagai and Oba) uses a static permittivity of 30 to 171 by axis.", "Where W has a partly filled d or f shell, its levels are less sure, since its starting structures and spins come from semilocal functionals, and a hybrid too can misplace such a shell.", "Each charge's spin was chosen at a k-point that splits degenerate levels, and in PBEsol unless another came close there, so a higher one may be the true one. Only the nearest neighbours are listed, so longer bonds may be left out.", "In such a compound of Pb and Ti, HSE06's gap may be too wide as well as too narrow, and the levels' depths err with it.", "Spin–orbit coupling is left out, though it is strong in the 5d shell of W, so any level or spin that involves that shell is less sure.", "The remaining notes are on the crystal's structure and ground state.", "In a wide-gap oxide of Ti, V, Nb, Ta, Mo or W, the gap in r²SCAN is typically 0 to 15% below the measured edge of absorption, by our tests."], "caution": "Some of these results are doubtful; see the notes after them.", "structure": {"cell": {"a": 5.735, "c": 14.245}, "sites": [["Pb", "3a", 0, 0, 0], ["Pb", "3a", 0, 0, 0.4975], ["Zr", "3a", 0, 0, 0.7296], ["Ti", "3a", 0, 0, 0.2297], ["O", "9b", 0.1667, 0.8333, 0.2936], ["O", "9b", 0.1768, 0.8232, 0.7987]], "relaxed_in": "r²SCAN", "starting_structure": "a calculated one from the Materials Project"}, "values": {"host_band_gap_eV": 3.9, "stable_charges": null, "transition_levels": [{"charges": "+2/+1", "above_valence_band_eV": 2.84, "below_conduction_band_eV": 1.07}, {"charges": "+1/-2", "above_valence_band_eV": null, "below_conduction_band_eV": null}], "capture_of_a_carrier": {"charge_before": 1, "captures": "hole", "zero_phonon_line_eV": 2.84, "relaxation_energy_eV": 0.94, "mean_phonon_energy_meV": 83, "huang_rhys_factor": null, "classical_barrier_to_nonradiative_capture_eV": 0.96, "emission_peak_if_radiative_eV": 1.9, "emission_width_at_300_K_eV": 0.68}}, "ground_state": {"method": "r²SCAN", "program": "our DFT code", "energy_above_hull_meV_per_atom": 31, "magnetic_order": "none"}, "notes_on_the_results": {"notes": ["VASP then relaxed the perfect cell and seven of the defect's structures in HSE06, on the same lattice. The perfect cell's atoms moved by up to 0.03 Å, which gained 0.04 eV, and the defect's structures were given the same moves beforehand. The valence-band top is the perfect cell's highest level, moved by r²SCAN's step from its k-point to the true top. The gap of 3.90 eV is HSE06's by our DFT code on r²SCAN's structure, plus the 0.02 eV by which relaxing widened it at the cell's k-point. These values leave out spin–orbit coupling, which narrows the ground state's gap by 0.04 eV.", "The study in r²SCAN has these doubts. The energy at a charge of −3 turns on whether one of its orbitals shifts with a band edge from r²SCAN to HSE06, so neither that nor its levels are settled. The closed shell at a charge of −2 came out unstable beside a stable open one, from whose structure it wasn't started. So a lower form or spin of it may have been missed, and its energy and levels aren't settled. Whether a charge more negative than −2 is stable isn't known, since that turns on an energy that this method can't give. The hybrid started only from its structures, so a level beside a charge of −2 isn't settled here either.", "With r²SCAN, VASP also ran the states that are stable or nearly so in a larger supercell, of 130 atoms whose images lie 12.8 Å apart, but at a charge of −3, a carrier that was held in the first cell didn't stay localised there. So they all keep the first cell's energies, of which that state's is less sure than usual.", "As the Fermi level rises through the gap, the defect's charge seems to go from +2 to +1, then −2. (+2/+1) lies 2.84 eV above the valence-band top and 1.07 eV below the conduction-band bottom. (+1/−2) isn't settled, and came out 3.06 eV above the valence-band top and 0.85 eV below the conduction-band bottom. It takes more than one electron at once (negative U), and there the charge 0 lies 0.15 eV higher and −1 lies 0.55 eV higher.", "Counting from the valence-band top, the study from r²SCAN's energies, in HSE06's gap of 3.88 eV on r²SCAN's structure, has (+2/+1) at 2.95 eV; (+1/0) at 3.27 eV; (0/−1) at 3.39 eV; (−1/−3) at 3.70 eV. Not all of that study's levels are settled.", "At a charge of +2, it has 6 O at 1.85 to 2.01 Å, where Ti had 6 O at 1.88 to 2.10 Å. At a charge of +1, with one unpaired electron and 82% of the atoms' spin on one W, it has 6 O at 1.84 to 2.02 Å, where Ti had 6 O at 1.88 to 2.10 Å. At a charge of −2, with four unpaired electrons and 90% of the atoms' spin on one W and two Ti, it has 6 O at 1.97 to 2.06 Å, where Ti had 6 O at 1.88 to 2.10 Å.", "The defect's own relaxation in HSE06 gained 0.02 eV at +2, 0.03 eV at +1, 0.09 eV at 0, 0.25 eV at −1, 0.81 eV at −2 and 0.17 eV at −3.", "At a charge of +1 the defect can capture a hole from the valence-band top, which frees 2.84 eV. The atoms then move, by 5.7 amu^½ Å in mass-weighted distance, and give 0.94 eV to phonons, so the emission peaks at 1.90 eV. Of that relaxation, 0.35 eV is the correction for the cell's size, mostly for the ions' polarisation beyond it. The motion and its forces are only those within the cell. By the forces that set off that motion, the phonons' mean energy is 83 meV, and so the Huang–Rhys factor is 11. That makes the band 0.66 eV wide at half its height in the cold, and 0.68 eV at 300 K. The two states' parabolas cross 0.96 eV up, which is the classical barrier to capture without light. Any error in HSE06's gap passes into these energies. Stiff modes rule the phonons' mean energy, and far softer ones the atoms' motion, so that Huang–Rhys factor can't be trusted. This isn't the light of a transition within W's own d or f shells, which wasn't calculated. In our one test, HSE06 put the emission of C in GaN 0.6 eV too low.", "This defect has no settled list of stable charges in r²SCAN, HSE06 or DD-RSH-CAM, so the functionals aren't compared on those, or on whether it has donor or acceptor levels. The one level that can be compared is (+2/+1): r²SCAN, HSE06 and DD-RSH-CAM put it 76%, 73% and 66% of the way up their gaps, and differ by 10% of the gap. Levels that aren't settled in r²SCAN, HSE06 or DD-RSH-CAM are left out of this comparison, and the functionals may differ more on those. These results aren't independent: each hybrid starts from r²SCAN's structures and spins and tries no other charge, and r²SCAN takes HSE06's band edges.", "The remaining notes are on the crystal's structure and ground state.", "Another structure of this formula, one from the Materials Project in space group P4mm, lies 10 meV per atom below the crystal."]}, "run_times": {"this_property": ["Our DFT code, r²SCAN single point (10 atoms, 4×4×4 k-mesh): 6 s on 4 vCPUs (AMD EPYC).", "Our DFT code, HSE06 single point with band energies (10 atoms, 50 k-points, bands at 3 k-points): 34 s on 16 vCPUs (AMD EPYC).", "Our DFT code, r²SCAN single point with band energies (10 atoms, 5×5×5 k-mesh, bands at 4 k-points): 7 s on 4 vCPUs (AMD EPYC).", "Our DFT code, r²SCAN DFPT Γ-point phonons, permittivity and Born charges with their ground state (10 atoms, 4×4×4 k-mesh, further k-points of its own for the field's response): 17 s on 16 vCPUs (AMD EPYC).", "Our DFT code, r²SCAN DFPT Γ-point phonons with their ground state (10 atoms, 320 k-points): 36 s on 16 vCPUs (AMD EPYC).", "pydefect, finite-size charge corrections, 53 runs: 2 to 5 s each on 4 vCPUs, summing to 2.2 min.", "Its runs, timed or not, include those on the perfect crystal, and the semilocal search for the defect's structures."]}}